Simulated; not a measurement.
{"formula": "TlCuNpSe3", "space_group": "Cmcm", "property": "magnetic ground state among collinear orders", "method": {"name": "r²SCAN+rVV10", "program": "dft", "known_error": "On compounds of Ce, Yb and the actinides in our tests, it told rightly whether a magnet has a net moment or is an antiferromagnet in 29 of 41, and gave moments to 30 of 43 that have no magnetic order."}, "notes": ["The moments are spins alone, and a site's is that within a sphere whose radius is about 0.4 of its atom's shortest bond.", "A label such as Se1 counts that element's sites, in the structure's order.", "The values with spin–orbit coupling rest on a further run, with no atom moved and the spins started along c. All the others leave it out. A small change in an actinide's spin doesn't show that the coupling matters little.", "A partly filled 5f shell has several states in r²SCAN, and a calculation can end in one that is up to 0.1 eV per atom above the lowest, with another gap and another ranking of the magnetic orders.", "The moments on neptunium are the spins alone, without the orbital moment, which opposes the spin and is usually as large or larger. The real moments on neptunium, and their order, may be quite different, or they may vanish.", "The fillings of the 5f orbitals in these states weren't compared, so some of the difference between them may not be a coupling of the spins.", "r²SCAN puts the filled 5f levels of neptunium too high and the empty ones too low, so the real gap may be much wider than r²SCAN's."], "caution": "Some of these results are doubtful; see the notes after them.", "values": {"magnetic_order": "antiferromagnetic", "kind_of_order_is_decided_in_this_method": true, "net_moment_μB_per_formula_unit": 0.0, "site_moments_μB": {"Np": [3.07, -3.07], "Se1": [0.06, -0.06]}, "with_spin_orbit": {"sizes_of_spin_moments_μB": {"Np": 2.91}}, "without_it_on_the_same_k_points": {"sizes_of_spin_moments_μB": {"Np": 3.07}}, "list_of_orders": [{"order": "spins opposed in none of the Np–Np pairs at 4.07 Å, half at 5.33 Å and none at 7.40 Å", "energy_meV_per_magnetic_atom": -138}, {"order": "spins opposed in none of the Np–Np pairs at 4.07 Å, half at 5.33 Å and all at 7.40 Å", "energy_meV_per_magnetic_atom": -138}, {"order": "the ground state's order (spins opposed in all of the Np–Np pairs at 4.07 Å, none at 5.33 Å and half at 7.40 Å)", "energy_meV_per_magnetic_atom": -134}, {"order": "spins opposed in none of the Np–Np pairs at 4.07 Å, all at 5.33 Å and all at 7.40 Å", "energy_meV_per_magnetic_atom": -134}, {"order": "parallel spins", "energy_meV_per_magnetic_atom": 0}]}, "structure": {"cell": {"a": 4.074, "b": 14.24, "c": 10.623}, "sites": [["Tl", "4c", 0, 0.2522, 0.25], ["Cu", "4c", 0, 0.5357, 0.25], ["Np", "4a", 0, 0, 0], ["Se", "4c", 0, 0.9354, 0.25], ["Se", "8f", 0, 0.3693, 0.5611]], "relaxed_in": "r²SCAN+rVV10", "starting_structure": "a calculated one from the Alexandria database"}, "ground_state": {"method": "r²SCAN+rVV10", "program": "dft", "energy_above_hull_meV_per_atom": 0}, "notes_on_the_results": {"notes": ["By their coarse meshes of k-points, the list's energies can be several meV off.", "Spins are opposed in all of the Np–Np pairs at 4.07 Å and in none at 5.31 Å. The spins form alternating (110) layers, 3.9 Å apart. The pairs that Se bridges at over 140° are Np–Se–Np at 5.31 Å (142°), all parallel.", "This is the lowest state found from nine collinear starts. The list's distances and energies, per Np, are from rougher runs with fewer k-points, on the structure relaxed from parallel spins. With the two compared states relaxed and with the full k-points, this state lies 133 meV per Np below parallel spins. The order that is lowest in the list was relaxed too, and ended clearly higher. The list leaves out further states, from −133 up. In the list, the state at 0 is a metal.", "The ground state's band edges weren't searched for again with spin–orbit coupling, so its gap with that may be too wide."]}}